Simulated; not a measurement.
{"formula": "ZnCo3F8", "space_group": "C222", "property": "magnetic ordering temperature, exchange couplings and magnons", "method": {"name": "r²SCAN+U (U = 2.3 eV on Co) fit to collinear orders' energies, with a classical Monte Carlo", "program": "The DFT code and UppASD 6.0.2", "known_error": "On oxides and fluorides with a U it was mostly too low, and came within a quarter of the measured ordering temperature for 7 of 9 in our first test but only 1 of 11 in a second, where it gave 0.1 to 2 times the measured one, and it was far too high for a ferromagnetic iodide."}, "notes": ["These values belong to the calculated collinear order, which may well not be the real one, and another order would have others.", "The couplings are from the energies of collinear orders, with the relaxed crystal held. 20 runs were made, in cells of up to 24 atoms. The k-meshes have 100 to 200 points.", "The Curie–Weiss temperature is much rougher than an ordering temperature, and can have the wrong sign where couplings compete.", "A coupling's neighbours are the number of such pairs that an atom of its first site has, on average.", "With the same couplings, quantum spins S would have mean-field and Curie–Weiss temperatures (S + 1)/S times as large as these classical ones.", "With a U the couplings and magnons may still be too strong. Classical spins order too low, which can hide that in the temperature.", "An element's sites are numbered as they come in the structure.", "The remaining notes are on the crystal's structure and ground state.", "In our tests on five chlorides and bromides, the gap in r²SCAN with a U was up to 1.5 eV too narrow. We have tested no fluoride, whose gap may be several eV too narrow.", "r²SCAN+U can choose the wrong magnetic order, or give one to a crystal that really has none."], "caution": "Some of these results are doubtful; see the notes after them.", "structure": {"cell": {"a": 5.436, "b": 9.515, "c": 6.083}, "sites": [["Zn", "2a", 0, 0, 0], ["Co", "2d", 0, 0, 0.5], ["Co", "4k", 0.25, 0.25, 0.2487], ["F", "4g", 0, 0.215, 0], ["F", "4h", 0, 0.2145, 0.5], ["F", "8l", 0.2403, 0.0339, 0.2474]], "relaxed_in": "r²SCAN+U (U = 2.3 eV on Co)", "starting_structure": "a calculated one from the Alexandria database"}, "values": {"curie_temperature_K": null, "mean_field_temperature_K": null, "curie_weiss_temperature_K": -55, "model_keeps_the_order": null, "magnon_bandwidth_meV": null, "mean_spins_with_what_they_induce_μB": {"Co1": 3.0, "Co2": 3.0}, "chief_couplings": [{"pair": "Co1–Co2", "distance_Å": 3.14, "neighbours": 2, "spins": "parallel", "J_meV": 0.79}, {"pair": "Co1–Co2", "distance_Å": 3.14, "neighbours": 2, "spins": "opposed", "J_meV": 0.76}, {"pair": "Co2–Co2", "distance_Å": 4.07, "neighbours": 2, "spins": "opposed", "J_meV": -6.31}, {"pair": "Co2–Co2", "distance_Å": 4.09, "neighbours": 2, "spins": "opposed", "J_meV": -5.98}]}, "ground_state": {"method": "r²SCAN+U", "program": "dft", "energy_above_hull_meV_per_atom": 86, "magnetic_order": "ferrimagnetic", "kind_of_order_is_decided_in_this_method": false}, "notes_on_the_results": {"notes": ["They are fitted to E = −Σ J e·e over pairs of unit vectors, so a positive J favours parallel spins. There are 7 couplings, out to 5.3 Å, which take in those of longer bonds. Of the couplings, 3 are too small to tell from none, and taken as none. The fit has no separate term for one bond within that reach, at 5.31 Å, so its coupling is either missing or taken in by others. The fit misses the energies by 0.08 meV per spin, where those energies span 17 meV per spin. Its orbitals' filling has less symmetry than its atoms, so pairs that only the atoms' symmetry relates have couplings of their own, and the spins' order is given its best orientation to the orbitals. The model keeps that filling at every temperature.", "All of one atom's couplings add up to: Co1 +0.06, Co2 +24.6 meV. In such a sum each counts as positive where it favours this order. In the model, parallel spins lie 15 meV per spin above this order, with the structure held.", "Cooled in UppASD, the model ends in a spiral or canted state, 0.01 meV per spin below this order. That gain is 0.2% of the cooled state's energy. In that state the Co1–Co2 pairs at 3.14 Å that are opposed in this order have a mean cosine of −0.26, and the Co1–Co2 pairs at 3.14 Å that are parallel in this order have a mean cosine of +0.37. The gain is under twice what the fit misses its own energies by, so it doesn't show which state is really lower.", "In a classical Monte Carlo (UppASD) the cooled state orders at 39 K, against 95 K in mean field. Since that state isn't the collinear order that was calculated, neither of its temperatures is given as a value. In one direction its order has next to no stiffness, since its layers or chains are hardly coupled or since couplings cancel, and a lone layer or chain of such spins never quite orders. So the Monte Carlo's figure is only an estimate: the temperature at which the order spreads across the finite sample that was simulated, or across one of its layers. Whether and where the real crystal orders would depend on its anisotropy and on quantum fluctuations, which are left out. In a ferrimagnet the Curie–Weiss temperature describes only the susceptibility far above the transition, and says little about the transition itself.", "The remaining notes are on the crystal's structure and ground state.", "The magnetic order is undecided, since the lowest states are too close to rank with confidence."]}, "run_times": {"this_property": ["r²SCAN+U single point, 20 runs (spin-polarised): from 43 s (12 atoms, 200 k-points) to 7.5 min (24 atoms, 100 k-points) on 16 vCPUs (Intel Xeon), summing to 55 min.", "UppASD, classical Heisenberg Monte Carlo temperature scan with the model's ground state (3 spins and 8 couplings per cell, supercells of some thousands of spins): 56 s on 16 vCPUs (AMD EPYC).", "Together these used 15 vCPU-hours."]}}